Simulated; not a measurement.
{"formula": "C16H18FN", "space_group": "C2", "property": "band gap", "method": {"name": "HSE06, without phonons or spin–orbit coupling, but for the values that name the coupling", "program": "dft", "known_error": ""}, "notes": ["HSE06's band edges were sought on its k-mesh, at points where the ground state's bands lie at or near their edges, and where its own levels pointed to a narrower gap. So a place that symmetry doesn't fix is usually taken from those bands, and is only rough.", "Coordinates of k are in the reciprocal axes of the conventional cell."], "structure": {"cell": {"a": 10.491, "b": 6.708, "c": 18.106, "beta": 99.84}, "sites": [["C", "4c", 0.0741, 0.0058, 0.3073], ["C", "4c", 0.1025, 0.6944, 0.9158], ["C", "4c", 0.132, 0.8482, 0.8703], ["C", "4c", 0.1264, 0.7866, 0.4449], ["C", "4c", 0.1519, 0.2731, 0.5837], ["C", "4c", 0.1459, 0.8035, 0.3055], ["C", "4c", 0.1479, 0.2433, 0.1081], ["C", "4c", 0.1844, 0.5, 0.7364], ["C", "4c", 0.1748, 0.0903, 0.0623], ["C", "4c", 0.1987, 0.5652, 0.9498], ["C", "4c", 0.1913, 0.0727, 0.3659], ["C", "4c", 0.2023, 0.6444, 0.676], ["C", "4c", 0.2118, 0.8485, 0.3887], ["C", "4c", 0.2352, 0.187, 0.8006], ["C", "4c", 0.2438, 0.8319, 0.2545], ["C", "4c", 0.2413, 0.3775, 0.143], ["H", "4c", -0.0152, 0.9936, 0.3299], ["H", "4c", 0.0029, 0.6714, 0.9228], ["H", "4c", 0.0296, 0.8505, 0.4326], ["H", "4c", 0.0558, 0.9439, 0.8422], ["H", "4c", 0.0562, 0.0913, 0.2552], ["H", "4c", 0.0841, 0.3105, 0.621], ["H", "4c", 0.0912, 0.6654, 0.2939], ["H", "4c", 0.098, -0.0083, 0.0371], ["H", "4c", 0.1145, 0.335, 0.5284], ["H", "4c", 0.1102, 0.663, 0.6376], ["H", "4c", 0.1122, 0.5293, 0.7715], ["H", "4c", 0.1169, 0.6241, 0.4465], ["H", "4c", 0.1523, 0.1107, 0.5778], ["H", "4c", 0.1698, 0.8357, 0.5012], ["H", "4c", 0.1748, 0.1777, 0.4095], ["H", "4c", 0.1759, 0.4426, 0.9842], ["H", "4c", 0.165, 0.2289, 0.8363], ["H", "4c", 0.2268, 0.792, 0.7007], ["N", "4c", 0.2055, 0.5181, 0.192], ["F", "4c", 0.0248, 0.267, 0.1192]], "relaxed_in": "r²SCAN+rVV10", "starting_structure": "a measured one from the Crystallography Open Database"}, "values": {"band_gap_eV": 3.47, "gap_type": "indirect", "valence_top_at": "zone-boundary point k = (0, 0, 0.5)", "conduction_bottom_at": "zone-boundary point k = (1, 0, 0)", "least_direct_gap_eV": 3.5, "least_direct_gap_at": "near k = (0.6, 0, 0.06)", "band_gap_with_spin_orbit_eV": 3.47}, "ground_state": {"method": "r²SCAN+rVV10", "program": "dft", "energy_above_hull_meV_per_atom": 211, "band_gap_eV": 2.7, "magnetic_order": "none"}, "notes_on_the_results": {"notes": ["Spin–orbit coupling doesn't change the gap in r²SCAN on this structure, and so is taken not to change HSE06's.", "The remaining notes are on the crystal's structure and ground state.", "Its volume ends 6% smaller than in the measured structure from which it began. The calculation leaves out thermal and zero-point expansion."]}, "run_times": {"this_property": ["HSE06 single point with band energies (72 atoms, 15 k-points, bands at 6 k-points): 3.2 min on 16 vCPUs (Intel Xeon).", "r²SCAN single point, 2 runs (72 atoms): 6 s (15 k-points) and 15 s (64 k-points) on 16 vCPUs (AMD EPYC).", "r²SCAN single point with band energies, 2 runs (72 atoms, 15 k-points): 31 s (bands at 27 k-points) and 40 s (bands at 52 k-points) on 16 vCPUs (Intel Xeon).", "r²SCAN+SOC single point with band energies (72 atoms, 15 k-points, with a search for the band edges over many further k-points): 2.7 min on 16 vCPUs (Intel Xeon).", "Together these used 2.0 vCPU-hours.", "Of these, the runs added for a study of the band edges with spin–orbit coupling (methods run: r²SCAN, r²SCAN+SOC) used 68 vCPU-minutes.", "A calculation may also rest on runs that weren't added for it."]}}